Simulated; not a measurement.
{"formula": "Ba8Y3Pt4O18", "space_group": "Pm-3m", "property": "electric field gradients and quadrupole couplings", "method": {"name": "r²SCAN", "program": "dft", "known_error": "In our tests on 74 crystals, none a known magnet or with a U, 83 quadrupole couplings lay typically 10% from the measured ones, but small ones can be far off, and in four salts with nearly degenerate d orbitals Fe's Mössbauer splittings were mostly 1.6 to 3 times too large."}, "notes": ["The gradients are for atoms at rest. Vzz is the tensor's principal value of largest size. A coupling is the size of eQVzz/h, for the isotope's tabulated quadrupole moment Q (Stone, IAEA, INDC(NDS)-0833, 2021). A site's number counts its element's sites in the structure's order.", "Spin–orbit coupling is left out, which can move the gradients at and beside Pt. In our tests it moved some heavy elements' by next to nothing, and Bi's in Bi₂Se₃ by over half.", "The gradients are those of the magnetic state, whose order, uneven filling of the orbitals or slight distortion can give a site a gradient or an asymmetry that the structure's symmetry forbids. Where it makes a site's atoms differ, the largest is given. An NQR line leaves out the hyperfine field of that order, which would split it.", "The remaining notes are on the crystal's structure and ground state.", "Without a U, r²SCAN can turn an insulating oxide or halide with moments into a metal.", "r²SCAN can give a metal moments that are too large, or that the real one lacks, and can choose the wrong order."], "caution": "Some of these results are doubtful; see the notes after them.", "structure": {"cell": {"a": 8.391}, "sites": [["Ba", "8g", 0.2629, 0.2629, 0.2629], ["Y", "3c", 0, 0.5, 0.5], ["Pt", "1b", 0.5, 0.5, 0.5], ["Pt", "3d", 0.5, 0, 0], ["O", "6f", 0.262, 0.5, 0.5], ["O", "12h", 0.2378, 0.5, 0]], "relaxed_in": "r²SCAN", "starting_structure": "a guess, made by putting other elements into another crystal's structure, and relaxing or resizing it with learned potentials"}, "values": {"sites": {"Ba": {"Vzz_1e21_V_per_m2": 12.6, "asymmetry": 0.0, "isotope": "137Ba", "quadrupole_coupling_size_MHz": 71.7, "highest_NQR_line_MHz": 35.9}, "Y": {"Vzz_1e21_V_per_m2": 2.07, "asymmetry": 0.0}, "Pt1": {"Vzz_1e21_V_per_m2": 0.0}, "Pt2": {"Vzz_1e21_V_per_m2": null}, "O1": {"Vzz_1e21_V_per_m2": 9.76, "asymmetry": 0.0, "Vzz_axis": "along ⟨100⟩ (along its bonds to Pt and Y)", "isotope": "17O", "quadrupole_coupling_size_MHz": 6.04, "highest_NQR_line_MHz": 1.81}, "O2": {"Vzz_1e21_V_per_m2": 7.36, "asymmetry": 0.04, "Vzz_axis": "along ⟨100⟩ (along its bonds to Pt and Y)", "isotope": "17O", "quadrupole_coupling_size_MHz": 4.56, "highest_NQR_line_MHz": 1.37}}}, "ground_state": {"method": "r²SCAN", "program": "dft", "energy_above_hull_meV_per_atom": 1, "magnetic_order": "ferromagnetic", "kind_of_order_is_decided_in_this_method": false}, "notes_on_the_results": {"notes": ["In 10²¹ V/m², Vzz comes out as +13.0 (asymmetry 0.00) at Pt2. That isn't given as a value, since it's what is left of large parts that cancel, on which our codes have disagreed.", "By Löwdin's projections, O1's p orbital along the axis of Vzz holds 1.50 electrons, and the two across it 1.73 each on average; O2's p orbital along the axis of Vzz holds 1.54 electrons, and the two across it 1.72 each on average. These counts move charge from anions to cations, so they compare only between sites with like neighbours, and to about 0.03 electron. In our tests such counts followed large changes of a gradient, but not always those of about 10%.", "At Ba and Y, a coarser mesh of k-points may change the gradient by up to a quarter, or by 0.04 × 10²¹ V/m² where it is small.", "The remaining notes are on the crystal's structure and ground state.", "The ground state's Fermi level lies less than 0.1 eV below a gap of about 0.6 eV, with 1 hole between them for every 33 atoms.", "Spin–orbit coupling takes the ground state's density of states at the Fermi level from 0.41 to 0.56 per eV per atom."]}, "run_times": {"this_property": ["r²SCAN single point with electric field gradients, 2 runs (33 atoms, spin-polarised): 55 s (5×5×5 k-mesh) and 66 s (256 k-points) on 16 vCPUs.", "r²SCAN single point (33 atoms, 256 k-points, spin-polarised): 87 s on 16 vCPUs (AMD EPYC).", "Together these used 55 vCPU-minutes."]}}